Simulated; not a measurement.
{"property": "capture of carriers at a defect's level", "host": "monoclinic HfO₂", "formula": "HfO2", "space_group": "P2_1/c", "defect": "C on a site of O next to Ti on a site of Hf", "symbol": "C_O–Ti_Hf", "level": "(0/-1)", "lies_on": "site 1 of O's 2 kinds (4 Hf at a mean 2.20 Å in the crystal)", "method": "Every value is calculated by DFT, and not measured, in our plane-wave PAW DFT code. Each is under its method's name: the screened hybrid HSE06; DD-r²SCAN, which is r²SCAN with a share of 1/ε∞ = 0.22 of unscreened exact exchange; the middle-range hybrid HISS; or plain r²SCAN, whose gap is too narrow. The cell has 144 sites, on r²SCAN's lattice, with one mean-value k-point and smooth cutoffs centred on 510 eV (HSE06 and HISS) and 540 eV (DD-r²SCAN and r²SCAN). Each charge's start came from a search of many sites, shapes and spins in r²SCAN and HSE06, on an earlier build. HSE06 relaxed those starts. To find two states that a downhill path joins, one charge's structure is then given the other charge and relaxed. Each method relaxed both states at those spins, and followed each along the line through the minima, with closed shells kept unpolarised. Lower electronic states were searched for at both minima's structures, and not at the other points. The points take a looser SCF tolerance than the default, which moved a test's energy by under 0.2 meV. Where the carrier leaves its orbital on the defect, the difference of the two curves is extended as a straight line. Levels have Kumagai and Oba's correction (Phys. Rev. B 89, 195205), and count from that method's own band edges. The ions beyond the cell are added, as a second vibration that a point charge displaces, to the relaxation energies, Huang–Rhys factors, light, barriers and cross-sections. Cross-sections follow Alkauskas, Yan and Van de Walle (Phys. Rev. B 90, 075202), on each method's anharmonic curves. All take HSE06's electron–phonon coupling with the bands within 26 meV of the edge, uncorrected for the cell's charge, and a point charge's Sommerfeld factor at HSE06's harmonic mean mass. That analysis is by our own code. There is no spin–orbit coupling, dispersion term, vibrational entropy or narrowing of the gap by vibrations.", "lab_check": {"result": "This kind missed most of the marks that were set before it was compared with measurements. Only its levels passed. The figures are HSE06's, mostly for Si, Ge and GaN, and no gate oxide or silicon nitride was checked.", "levels": "Passed in HSE06 and DD-r²SCAN, and missed in the other two. 55 of 57 were found, and missed by 0.13 eV on average (10% of the gap), and by up to 0.67. DD-r²SCAN's missed by 0.13, HISS's by 0.18 and r²SCAN's by 0.28. Differences within a host missed by 0.14 eV, which is 90% of their mean size, though those over 0.2 eV had the right sign in 93% of pairs. The only three in oxides (Ga₂O₃ and ZnO) were all about 0.4 eV too shallow (34 to 71% of their depth). HSE06's gaps of GaN and AlN are 8% too narrow, and the other hybrids' 5 to 16% too wide. Oxides' gaps may be further off.", "relaxation_energies": "Missed. 20 were too large by 0.17 eV on average (53% of the measured mean), as an offset and not a factor, and the other hybrids' were larger still. In GaN about 0.07 eV of that comes from how the measured ones are defined. Changes within a host were good to 28%, and those over 0.1 eV had the right sign in 96% of pairs. Ten phonon energies were 37% too low, largely as they leave out the ions beyond the cell.", "light": "Missed. All 16 energies were too low, by 0.45 eV on average (17%; DD-r²SCAN's missed by 12% and HISS's by 11%) and by up to 1.3 in ZnO, though changes over 0.2 eV within a host all had the right sign. Ten widths in GaN were within 11% on average, but their order was unreliable.", "cross_sections": "Missed badly. 30 of 44 got a value. The 16 that release under three times their relaxation energy were off by a median factor of 10, and by up to 10⁵. The other 14 were off by a median factor of about 6,000, and by up to 10¹⁰ or more, nearly all too low, as were all 7 at attractive centres.", "barriers": "Missed. The cross-sections' own had a value for only 11, which missed by 0.02 eV on average, or as much as their size. Of the 16 classical barriers on the curves, 8 were under 0.1 eV, and the rest were 0.12 to 2.3 eV. So a high barrier or a small cross-section here doesn't show that the real capture is slow."}, "known_error": "A random sample, of 69 levels of 25 defects, was repeated in HSE06 in a cell about twice as large, at one k-point. In gaps over 2 eV the levels moved by 0.3% of the gap on average, the relaxation energies by 1.5% of their mean and the barriers by 5% of theirs. In narrower gaps those were 1.3%, 7% and 27%, the last mostly in a few cases. Cross-sections typically moved under twofold, but at worst by over 10⁵ (in Ge). By the later, fuller set of those repeats, about one in nine distances between the minima, and one in seven Huang–Rhys factors, moved by 10% or more. Searching 26 crossings in all coordinates changed their barriers by about 20% of their mean, and lowered 5 by over 0.1 eV. In a small cell, VASP's HSE06 repeated 172 sums of the two relaxation energies to 0.3% of their mean in the wider gaps, and to 0.5% in the narrower. In one more it ended in another electronic state, and was 55% higher. A barrier that rests on an extended curve is rough. Searching 61 defects again, with three times the random moves, found a lower state at 7 of their 183 stable charges (4%).", "definitions": "Q is the mass-weighted distance along the straight line from the higher charge's minimum (x = 0) to the lower's (x = 1). A charge's relaxation energy is its energy at the other's structure above its own minimum. Its phonon energy is from the cell's curvature along Q about that minimum, and its Huang–Rhys factor counts the phonons in its relaxation. A barrier on the curves is the least classical energy at which the two states meet, with the carrier at its band's edge. Tunnelling or a crossing off the line can make a real activation energy far lower, and a repulsive centre's field adds to it. Marcus's is (released − λ)²/4λ, for the mean relaxation energy λ, where the two are within twofold. A capture is inverted if it releases more than the final charge's relaxation energy. Light's energies are vertical ones, between the level and that band's edge. They're given where they lie in the gap and both charges keep the carrier on the defect, and don't show that it glows. A width is at half height, for a Gaussian. It takes one vibration along the line for all those in the cell, and so is narrower than they would give wherever soft and stiff ones both take part. A cross-section is for direct capture by many phonons alone, into one final structure, and is the coefficient over √(3kT/m), with the density-of-states mass. It leaves out capture through excited or hydrogen-like states, other vibrations, Auger capture and light, so a real one can be far larger. The carrier is taken to be in its band, though many oxides trap holes by themselves. A host's atom between the sites, with an empty site beside it, has sometimes just swung aside by about 1 Å, with its bonds whole. A small v is a vacancy.", "notes_with_values_in_HSE06_unless_they_name_another_method": ["In this host HSE06 traps a hole with no defect, about 0.11 eV from its band's edge. So a defect binds one only by as much as its level is deeper than that.", "Some of these results are doubtful; see the notes after them."], "band_gap_eV": {"HSE06": 5.72, "DD-r²SCAN": 6.58, "HISS": 6.58, "r²SCAN": 4.59}, "level_above_valence_band_eV": {"HSE06": 4.6, "DD-r²SCAN": 4.95, "HISS": 4.89, "r²SCAN": 2.39}, "distance_between_the_minima_u½Å": {"HSE06": 1.97, "DD-r²SCAN": 1.95, "HISS": 1.91, "r²SCAN": 4.49}, "longest_move_of_an_atom_Å": {"HSE06": 0.11, "DD-r²SCAN": 0.12, "HISS": 0.11, "r²SCAN": 0.51}, "part_of_each_relaxation_energy_from_ions_beyond_the_cell_eV": 0.28, "states": [{"charge": 0, "net_spin_μB": 0, "structure_in_HSE06": "One C lies 0.53 Å from a 4-fold site of O, with 1 O at 1.53 Å, 1 Ti at 1.94 Å and 3 Hf at 2.25 to 2.38 Å. One Ti lies on a 7-fold site of Hf, with 6 O at 1.89 to 2.59 Å and 1 C at 1.94 Å. Those two atoms are 1.94 Å apart.", "relaxation_energy_eV": {"HSE06": 0.92, "DD-r²SCAN": 0.96, "HISS": 1.01, "r²SCAN": 1.95}, "phonon_energy_meV": {"HSE06": 38, "DD-r²SCAN": 39, "HISS": 42, "r²SCAN": 47}, "Huang_Rhys_factor": {"HSE06": 20.0, "DD-r²SCAN": 20.0, "HISS": 21.0, "r²SCAN": 39.0}}, {"charge": -1, "net_spin_μB": 1, "structure_in_HSE06": "One C lies 0.51 Å from a 4-fold site of O, with 1 O at 1.59 Å, 1 Ti at 2.00 Å and 3 Hf at 2.18 to 2.33 Å. One Ti lies on a 7-fold site of Hf, with 1 C at 2.00 Å and 6 O at 2.01 to 2.48 Å. Those two atoms are 2.00 Å apart.", "relaxation_is_a_rough_one_from_an_extended_curve_in": "r²SCAN", "relaxation_energy_eV": {"HSE06": 0.92, "DD-r²SCAN": 0.96, "HISS": 1.02, "r²SCAN": 2.77}, "phonon_energy_meV": {"HSE06": 37, "DD-r²SCAN": 38, "HISS": 40, "r²SCAN": 35}, "Huang_Rhys_factor": {"HSE06": 21.0, "DD-r²SCAN": 21.0, "HISS": 22.0, "r²SCAN": 75.0}}], "electron_capture": {"reaction": "C_O–Ti_Hf(0) + e⁻ → C_O–Ti_Hf(-1)", "centre": "neutral", "energy_released_eV": {"HSE06": 1.12, "DD-r²SCAN": 1.63, "HISS": 1.68, "r²SCAN": 2.19}, "barrier_rests_on_an_extended_curve_in": "r²SCAN", "barrier_on_the_curves_eV": {"HSE06": 0.01, "r²SCAN": 0.05}, "Marcus's_barrier_eV": {"HSE06": 0.01, "DD-r²SCAN": 0.12, "HISS": 0.11, "r²SCAN": 0.0}, "emitted_light_eV": {"HSE06": 0.2, "DD-r²SCAN": 0.67, "HISS": 0.67}, "its_width_at_0_K_eV": {"DD-r²SCAN": 0.52}, "absorbed_light_that_frees_the_carrier_eV": {"HSE06": 2.04, "DD-r²SCAN": 2.58, "HISS": 2.69, "r²SCAN": 4.14}, "direct_multiphonon_cross_section_at_300_K_cm²": {"HSE06": 3e-15, "DD-r²SCAN": 2.3e-16, "HISS": 2.7e-16}, "its_range_among_the_hybrids_in_decades": 1.1, "in_HSE06": {"coupling_eV_per_u½Å": 0.019, "coupling_taken_at": "C_O–Ti_Hf(-1)", "Sommerfeld_factor_at_300_K": 1.0, "coefficient_at_300_K_cm³_per_s": 2.8e-08, "cross_section_cm²": {"150 K": 4.2e-15, "450 K": 2.4e-15}, "its_activation_energy_near_300_K_eV": -0.01}}, "hole_capture": {"reaction": "C_O–Ti_Hf(-1) + h⁺ → C_O–Ti_Hf(0)", "centre": "attractive", "energy_released_eV": {"HSE06": 4.6, "DD-r²SCAN": 4.95, "HISS": 4.89, "r²SCAN": 2.39}, "barrier_on_the_curves_eV": {"HSE06": "over 2.5", "DD-r²SCAN": "over 2.5", "HISS": "over 2.5"}, "Marcus's_barrier_eV": {"HSE06": "over 2.5", "DD-r²SCAN": "over 2.5", "HISS": "over 2.5", "r²SCAN": 0.0}, "emitted_light_eV": {"HSE06": 3.68, "DD-r²SCAN": 4.0, "HISS": 3.88, "r²SCAN": 0.45}, "its_width_at_0_K_eV": {"HSE06": 0.51, "DD-r²SCAN": 0.52, "HISS": 0.54}, "absorbed_light_that_frees_the_carrier_eV": {"HSE06": 5.52, "DD-r²SCAN": 5.91, "HISS": 5.91}, "doubts_on_the_cross_section": "In HSE06 the capture releases over three times its relaxation energy, where one vibration gives far too little, and other routes usually take over. An attractive centre often captures much faster through its hydrogen-like states.", "direct_multiphonon_cross_section_at_300_K_cm²": {"HSE06": "under 1e-24", "DD-r²SCAN": "under 1e-24", "HISS": "under 1e-24"}, "in_HSE06": {"coupling_eV_per_u½Å": 0.0015, "coupling_taken_at": "C_O–Ti_Hf(0)", "Sommerfeld_factor_at_300_K": 15.0}}, "agreement_between_methods": {"the_level_lies": {"in the gap's upper half": "HSE06, DD-r²SCAN, HISS and r²SCAN"}, "the_lower_barrier_on_the_curves_is": {"the electron's": "HSE06, DD-r²SCAN and HISS", "neither, within 0.05 eV or both too high": "r²SCAN"}, "the_electron's_capture_is": {"inverted": "HSE06, DD-r²SCAN and HISS", "not inverted": "r²SCAN"}, "the_hole's_capture_is": {"inverted": "HSE06, DD-r²SCAN, HISS and r²SCAN"}, "range_of_λ_among_the_hybrids_as_percent_of_its_mean": 10}, "atoms_in_HSE06": {"orbital_that_takes_the_carrier": "By Löwdin's projections at x = 0.5 and one k-point, which can make like atoms differ, it has 82% on Ti1 (mostly d), and 1% on the half of the atoms that is furthest from the defect.", "bonds_and_near_distances_that_change_most_Å_from_0_to_-1": ["O2–Ti1 1.889 → 2.011", "O6–Ti1 2.589 → 2.480", "Hf4–O1 2.476 → 2.378", "Hf5–O4 2.247 → 2.160", "O1–Ti1 2.048 → 2.126", "O5–Ti1 2.120 → 2.198"], "columns": "atom | place at x = 0, in Å from the defect's middle | move to x = 1, in Å | moments at x = 0 and 1, in μB | Bader charges likewise", "nearest_atoms": ["C1 | 0.57 0.46 -0.63 | 0.01 0.05 -0.07 | 0.00 -0.01 | -0.99 -1.14", "Ti1 | -0.57 -0.46 0.63 | 0.05 -0.06 -0.02 | 0.00 0.85 | 2.22 1.96", "O1 | -0.74 0.11 -1.33 | -0.07 0.06 -0.05 | 0.00 0.02 | -1.19 -1.19", "O2 | -1.72 0.94 1.17 | 0.00 0.05 0.01 | 0.00 0.02 | -1.31 -1.34", "O3 | -2.19 -1.54 0.10 | 0.00 -0.07 -0.01 | 0.00 0.01 | -1.34 -1.35", "O4 | 0.13 -1.94 1.80 | 0.01 -0.08 0.08 | 0.00 0.02 | -1.39 -1.41", "O5 | 0.61 0.55 2.08 | 0.05 0.02 0.04 | 0.00 0.02 | -1.38 -1.40", "Hf1 | -0.01 1.82 -2.32 | 0.00 0.01 -0.02 | 0.00 0.00 | 2.69 2.66", "Hf2 | 2.06 -0.95 -1.78 | -0.03 0.03 0.01 | 0.00 0.00 | 2.72 2.71", "Hf3 | 1.61 2.06 0.78 | -0.03 -0.03 -0.02 | 0.00 0.01 | 2.72 2.70", "O6 | 0.64 -2.22 -0.84 | -0.02 0.01 0.03 | 0.00 0.01 | -1.37 -1.38", "O7 | 0.60 3.22 -0.85 | -0.01 0.03 -0.02 | 0.00 0.00 | -1.41 -1.41", "Hf4 | -2.93 -0.96 -1.74 | 0.05 0.02 0.03 | 0.00 0.01 | 2.77 2.77", "Hf5 | -0.93 -3.51 3.00 | 0.01 0.00 0.01 | 0.00 0.01 | 2.77 2.77"]}, "curves_in_HSE06": {"columns": "x | Q in u½Å | the cell's energy in eV above its own minimum, of C_O–Ti_Hf(0) | of C_O–Ti_Hf(-1). Brackets mark a point that the curve leaves out, as one charge's electrons are changing their state there or before it, and a dash one that wasn't obtained.", "points": ["-1.88 | -3.70 | 2.614 | –", "-1.40 | -2.76 | 1.411 | –", "-0.93 | -1.84 | 0.610 | (1.833)", "-0.46 | -0.91 | 0.146 | 1.331", "0.00 | 0.00 | 0.000 | 0.632", "0.25 | 0.49 | 0.041 | 0.355", "0.50 | 0.98 | 0.162 | 0.157", "0.75 | 1.48 | 0.361 | 0.039", "1.00 | 1.97 | 0.636 | 0.000", "1.47 | 2.90 | 1.351 | 0.138", "1.98 | 3.90 | 2.407 | 0.597", "2.51 | 4.94 | 3.783 | 1.397", "3.07 | 6.03 | 5.542 | 2.598"]}, "host_crystal": {"primitive_cell_Å": ["5.1136 0.0000 -0.0068", "0.0000 5.1816 0.0000", "-0.8647 0.0000 5.2237"], "supercell_matrix": [[-1, 2, -1], [1, 2, 1], [2, -1, -1]], "nearest_image_Å": 12.4, "means_over_directions_in_r²SCAN": {"optical_permittivity": 4.55, "static_permittivity": 17.6, "mean_longitudinal_optical_phonon_meV": 83}, "masses_of_one_band_and_valley_in_HSE06": {"electron": {"density_of_states": 1.6, "harmonic_mean": 1.3}, "hole": {"density_of_states": 3.1, "harmonic_mean": 2.7}}}, "notes_on_the_results": {"notes_with_values_in_HSE06_unless_they_name_another_method": ["C_O–Ti_Hf(0) is never the lowest charge (a negative U), by at least 0.15 eV: +2 and -2 are equal at 3.20 eV from the valence band's edge, though their lowest states and its own aren't all on one kind of site.", "At the other charge's structure C_O–Ti_Hf(0) has a lower electronic state than the one whose values are given: by 0.36 eV in r²SCAN (net spin 2 μB).", "This C_O–Ti_Hf(-1) lies 1.34 eV above the lowest that was found at that charge, and so is metastable. The level between the two charges' lowest states is at 3.26 eV from the valence band's edge.", "C_O–Ti_Hf(-1) is never the lowest charge (a negative U), by at least 0.21 eV: +2 and -2 are equal at 3.20 eV from the valence band's edge, though their lowest states and its own aren't all on one kind of site.", "In r²SCAN an atom ended over 0.25 Å from its start, so the values are for another structure than HSE06's."]}, "run_times": ["HSE06 relaxation and search for lower electronic states in our DFT code, 4 runs (144 atoms): 32 to 54 s each on one H100.", "HSE06 in our DFT code: both charges' relaxations, the points of both curves, and the searches for lower electronic states (144 atoms): 268 s on one H100.", "HSE06 relaxation of the perfect supercell, and band edges in the primitive cell, in our DFT code (144 atoms): 19 s on one H200.", "HSE06 electron–phonon couplings with the band edges in our DFT code (144 atoms): 192 s on one H100.", "DD-r²SCAN in our DFT code: both charges' relaxations, the points of both curves, and the searches for lower electronic states (144 atoms): 380 s on one H100.", "DD-r²SCAN relaxation of the perfect supercell, and band edges in the primitive cell, in our DFT code (144 atoms): 17 s on one H200.", "HISS in our DFT code: both charges' relaxations, the points of both curves, and the searches for lower electronic states (144 atoms): 395 s on one H100.", "HISS relaxation of the perfect supercell, and band edges in the primitive cell, in our DFT code (144 atoms): 49 s on one H200.", "r²SCAN in our DFT code: both charges' relaxations, the points of both curves, and the searches for lower electronic states (144 atoms): 3,308 s on 32 vCPUs (Intel Xeon Platinum 8259CL).", "r²SCAN relaxation of the perfect supercell, and band edges in the primitive cell, in our DFT code (144 atoms): 20 s on 32 vCPUs (AMD EPYC)."]}